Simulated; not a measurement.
{"what": "The least recoil energy that knocks Cl off a surface, as in sputtering and in the ion step of plasma atomic layer etching", "surface": "bare α-Al₂O₃(0001), then modified (added HCl: 1 in the cell, or 0.7 per nm²)", "kick": "It's given to the Cl atom, along the outward normal.", "series": "Other records change the material, its ending, the modifier, its coverage, the kicked atoms or the angle.", "method": "Born–Oppenheimer molecular dynamics in plane-wave PAW DFT, with r²SCAN in VASP, a cutoff of 400 eV and no dipole correction. It has Γ alone, Gaussian smearing of 0.08 eV, whose free energy it follows, and the PAW files Al, Cl, H and O.", "search": "The kicked atoms are given one common velocity, and the rest start still, at 0 K. Velocity Verlet moves them on VASP's forces, with no thermostat and a time step that keeps each move under about 0.1 Å. As bonds stretch, the electrons are solved again from spin-polarised starts, and a lower state is taken. A trial near the threshold then goes back to about where that state became the lower. The energy that it still gains is added to the outward motion of the kicked atoms and their ligands. A trial ends once the leading atom has turned back, or has come clear, with whatever it carries, by 2.5 Å more than the covalent radii's sum and at least 4 Å, or by 0.8 Å less once it's over the whole slab and pulled by under 0.2 eV/Å. One that does neither in 1.6 ps or 700 steps, or that nears the slab's next image, counts as not leaving. One that is clear counts as leaving if it has energy to spare. That is its kinetic energy along the normal, less the binding that remains and the numerical drift of the total energy, of which a hot molecule, or one with atoms that weren't kicked, is charged only its rise's share. The binding comes from the slab and the fragment calculated apart, each neutral and as it stands. Kicks are tried until one that takes it off and one that doesn't lie within 6%. That assumes that a stronger kick never does less, which can fail where the atom runs into others or can take them with it. Where that seemed likely, a weaker kick was tried too.", "limits": "This is one site and one direction, and counts only the first flight. What leaves is taken to be neutral, and the electrons stay in their lowest state that was found. Their total spin is free to change, which a real flight may be too quick for, and would then cost more. There are no vibrations, which would spread the threshold, and no spin–orbit coupling, which would lower it for a heavy open-shell atom. It isn't the ion energy at which sputtering begins, since an ion passes on only part of its energy, and that has to be turned outwards.", "check_against_measurements": "Three thresholds in r²SCAN were checked against electron-beam damage. A threshold's largest part is the energy to free an atom, which was checked by 24 elements' cohesive energies, without zero-point or spin–orbit terms. In r²SCAN those are a mean of 0.36 eV (6%) off, and the differences between elements 0.51 eV (25%), of which 94% have the right sign. The three thresholds meet the marks that were set beforehand, and those differences miss theirs, of 20%. Neither check has a surface of this sort, so it's unchecked.", "slab": "Al₅₆ClHO₈₄, over 137 Å². The slab was cut from the bulk crystal, with 4 Al–O₃–Al layers, of which the lowest is held. Its back is bare and relaxed. The modified layer is the lowest, in r²SCAN+rVV10 in our DFT code, of those that learned potentials proposed after 5,108 trial structures. A plasma leaves a layer that is less ordered, and often thicker. Its lattice is r²SCAN+rVV10's, from our DFT code. Its free atoms were relaxed in r²SCAN in VASP, to a largest force of 0.02 eV/Å.", "threshold_in_r²SCAN": {"eV": 6.59, "between_eV": [6.368, 6.718], "found": "where the spare energy vanishes, by interpolation", "the_Cl_leaves_just_above_it_as": "Cl", "ratio_to_the_frozen_removal_energy": 1.18}, "doubts": ["Some of these results are doubtful; see the notes after them."], "the_kicked_atoms": {"about": "In r²SCAN, before the kick. Bonds are judged by distance, up to 1.25 times the covalent radii's sum, but none is counted between a compound's cations, and only one for an H on a non-metal. Bader's charges scatter by about 0.1 e between like atoms.", "kicked_mass_Da": 35.5, "depth_of_the_Cl_under_the_highest_atom_Å": 0.0, "bonds_to_the_rest_Å": {"Cl–Al": [2.12]}, "Bader_charges_e": {"the_kicked_Cl": -0.83, "mean_of_the_atoms_that_hold_it": {"Al": 2.46}}, "the_slab's_gap_on_these_k_points_eV": 5.26}, "frozen_removal_energy": {"about": "The energy to take the kicked atoms far away with every atom frozen, theirs and the slab's, as single points on the r²SCAN structure. The slab and the free atoms are each neutral, and each the lowest that a few starting spins led to. The other methods start from r²SCAN's electronic states, and only rVV10 has long-range dispersion. Nothing relaxes, so it's more than a desorption energy.", "eV": {"r²SCAN": 5.57, "r²SCAN+rVV10": 5.64, "PBEsol": 5.69, "RPBE": 5.28, "HSE06": 5.52}, "the_methods": "agree that it costs energy", "spread_eV": 0.41, "spread_%_of_r²SCAN's": 7.4, "moments_in_r²SCAN_μB": {"free Cl": 1, "the slab that is left": 1.0}}, "trials_in_r²SCAN": [{"kick_eV": 6.368, "outcome": "Cl comes clear, but would fall back", "after_fs": 66, "steps_calculated": 44, "highest_rise_Å": 2.73, "kinetic_energy_along_the_normal_eV": 1.6, "binding_that_remains_eV": 1.79, "spare_eV": -0.26, "drift_of_the_total_energy_%_of_the_kick": 1.1}, {"kick_eV": 6.718, "outcome": "Cl leaves", "after_fs": 63, "steps_calculated": 42, "highest_rise_Å": 2.76, "kinetic_energy_along_the_normal_eV": 1.95, "binding_that_remains_eV": 1.72, "spare_eV": 0.15, "drift_of_the_total_energy_%_of_the_kick": 1.1}, {"kick_eV": 8.101, "outcome": "Cl leaves", "after_fs": 53, "steps_calculated": 36, "highest_rise_Å": 2.79, "kinetic_energy_along_the_normal_eV": 3.44, "binding_that_remains_eV": 1.53, "spare_eV": 1.85, "gained_by_changes_of_spin_state_eV": 0.01, "drift_of_the_total_energy_%_of_the_kick": 0.7}], "the_slowest_flight_that_left": {"about": "In r²SCAN, after the kick of 6.718 eV. The rise, the kinetic energy and the pull are along the normal, for the centre of mass of the kicked atoms with any ligands that hung on them, less any that have broken away. Their moment is that within the PAW spheres, which hold only part of it.", "columns": ["fs", "rise_Å", "kinetic_energy_eV", "the_cell's_potential_energy_eV", "pull_back_eV_per_Å", "moment_μB"], "rows": [[8.79, 0.52, 5.75, 0.96, 2.67, 0.0], [19.29, 1.06, 4.35, 2.27, 2.31, 0.0], [29.79, 1.54, 3.37, 3.23, 1.76, 0.0], [41.79, 2.03, 2.64, 3.95, 1.27, 0.0], [55.29, 2.51, 2.14, 4.42, 0.84, 0.0]], "hardest_pull_eV_per_Å": 2.68, "at_a_rise_of_Å": 0.68, "as_Cl_comes_clear": {"angle_from_the_normal_deg": 2, "kinetic_energy_of_its_sideways_motion_eV": 0.0, "kinetic_energy_of_the_slab_eV": 0.25, "largest_move_of_an_atom_of_the_slab_Å": 0.41}}, "least_energy_of_a_particle_that_could_give_the_kick": {"about": "By the kinematics of one elastic head-on collision, from the r²SCAN threshold. They hold only for one direct hit from behind the atom, as by an electron that has crossed a thin foil, and aren't thresholds for a plasma's ions.", "an_ion_eV": {"He": 18.1, "Ne": 7.12, "Ar": 6.61, "Kr": 7.88, "Xe": 9.84}, "an_electron_keV": 97.2}, "tests_of_the_method": {"The frozen removal energy in r²SCAN on a shifted 2×2 mesh": {"eV": 5.58, "difference_eV": 0.0, "difference_%": 0.1}}, "structure": {"about": "In Å, with atoms counted from 0.", "cell": [[12.576, 0.0, 0.0], [-6.288, 10.891, 0.0], [0.0, 0.0, 23.4]], "symbols": ["Al", "Al", "Al", "Al", "Al", "Al", "Al", "O", "O", "O", "O", "O", "O", "O", "O", "O", "O", "O", "O", "O", "O", "O", "O", "O", "O", "O", "O", "O", "Al", "Al", "Al", "Al", "Al", "Al", "Al", "Al", "Al", "Al", "Al", "Al", "Al", "Al", "O", "O", "O", "O", "O", "O", "O", "O", "O", "O", "O", "O", "O", "O", "O", "O", "O", "O", "O", "O", "O", "Al", "Al", "Al", "Al", "Al", "Al", "Al", "Al", "Al", "Al", "Al", "Al", "Al", "Al", "O", "O", "O", "O", "O", "O", "O", "O", "O", "O", "O", "O", "O", "O", "O", "O", "O", "O", "O", "O", "O", "Al", "Al", "Al", "Al", "Al", "Al", "Al", "Al", "Al", "Al", "Al", "Al", "Al", "Al", "O", "O", "O", "O", "O", "O", "O", "O", "O", "O", "O", "O", "O", "O", "O", "O", "O", "O", "O", "O", "O", "Al", "Al", "Al", "Al", "Al", "Al", "Al", "H", "Cl"], "positions": [[0.001, 0.0, 2.0], [-0.897, 4.668, 2.0], [-1.796, 9.335, 2.0], [3.594, 3.112, 2.0], [2.696, 7.78, 2.0], [8.085, 1.556, 2.0], [7.187, 6.224, 2.0], [-3.37, 9.925, 2.137], [2.019, 3.702, 2.137], [1.121, 8.369, 2.137], [6.511, 2.146, 2.137], [5.612, 6.814, 2.137], [11.002, 0.59, 2.137], [-2.472, 5.258, 2.137], [3.871, 1.453, 2.137], [2.972, 6.121, 2.137], [2.074, 10.788, 2.137], [7.464, 4.565, 2.137], [6.565, 9.233, 2.137], [-0.621, 3.009, 2.137], [-1.519, 7.677, 2.137], [1.299, 1.069, 2.137], [0.401, 5.737, 2.137], [-0.498, 10.404, 2.137], [4.892, 4.181, 2.137], [3.994, 8.848, 2.137], [9.383, 2.625, 2.137], [-4.091, 7.293, 2.137], [0.899, 2.594, 3.002], [0.001, 7.261, 3.002], [5.39, 1.038, 3.002], [4.492, 5.705, 3.002], [3.594, 10.373, 3.002], [8.984, 4.149, 3.002], [-4.49, 8.817, 3.002], [2.696, 0.518, 3.279], [1.8, 5.187, 3.278], [0.899, 9.851, 3.28], [6.286, 3.632, 3.279], [5.389, 8.3, 3.281], [10.781, 2.071, 3.276], [-2.694, 6.746, 3.28], [0.617, 4.048, 4.276], [-0.292, 8.71, 4.281], [5.105, 2.488, 4.28], [4.206, 7.148, 4.274], [9.591, 0.94, 4.281], [8.693, 5.598, 4.287], [-4.778, 10.272, 4.279], [-0.212, 1.623, 4.275], [-1.121, 6.282, 4.288], [4.276, 0.062, 4.282], [3.384, 4.727, 4.28], [2.475, 9.402, 4.283], [7.874, 3.172, 4.285], [6.97, 7.845, 4.278], [2.304, 2.118, 4.28], [1.398, 6.782, 4.281], [6.788, 0.556, 4.279], [5.904, 5.224, 4.29], [4.993, 9.899, 4.277], [10.385, 3.675, 4.288], [-3.092, 8.34, 4.28], [-0.001, 0.004, 5.173], [-0.883, 4.67, 5.175], [-1.8, 9.335, 5.18], [3.601, 3.112, 5.179], [2.698, 7.777, 5.174], [8.077, 1.542, 5.163], [7.187, 6.239, 5.183], [0.919, 2.592, 5.574], [-0.001, 7.267, 5.59], [5.382, 1.03, 5.588], [4.491, 5.704, 5.588], [3.591, 10.359, 5.613], [8.982, 4.148, 5.55], [-4.498, 8.826, 5.587], [-0.598, 3.229, 6.451], [-1.518, 7.884, 6.482], [3.875, 1.661, 6.479], [2.978, 6.319, 6.475], [8.38, 0.131, 6.493], [7.507, 4.747, 6.519], [6.563, 9.449, 6.468], [1.106, 0.982, 6.479], [0.202, 5.639, 6.479], [-0.679, 10.308, 6.484], [4.711, 4.081, 6.48], [3.806, 8.723, 6.441], [9.208, 2.529, 6.499], [8.292, 7.204, 6.471], [-3.2, 9.819, 6.477], [2.195, 3.592, 6.478], [1.29, 8.26, 6.474], [6.682, 2.032, 6.468], [5.791, 6.695, 6.479], [11.173, 0.499, 6.451], [-2.331, 5.124, 6.518], [2.68, 0.517, 7.477], [1.798, 5.19, 7.478], [0.92, 9.846, 7.501], [6.276, 3.622, 7.492], [5.362, 8.321, 7.476], [10.832, 2.083, 7.367], [-2.705, 6.769, 7.492], [-0.042, -0.014, 7.761], [-0.899, 4.668, 7.772], [-1.794, 9.344, 7.759], [3.588, 3.109, 7.759], [2.695, 7.797, 7.749], [8.048, 1.531, 7.728], [7.168, 6.252, 7.77], [2.466, 2.003, 8.625], [1.571, 6.674, 8.613], [6.956, 0.448, 8.633], [6.059, 5.116, 8.622], [5.105, 9.794, 8.575], [-2.047, 3.51, 8.587], [-2.928, 8.249, 8.627], [-4.795, 10.485, 8.622], [0.615, 4.239, 8.624], [-0.279, 8.918, 8.63], [5.109, 2.687, 8.628], [4.206, 7.363, 8.624], [9.604, 1.069, 8.712], [8.696, 5.842, 8.618], [-2.207, 10.862, 8.629], [3.192, 4.633, 8.626], [2.321, 9.324, 8.59], [7.704, 3.052, 8.611], [6.771, 7.773, 8.624], [-0.429, 1.535, 8.601], [-1.3, 6.193, 8.629], [0.89, 2.58, 8.782], [0.0, 7.262, 8.8], [5.38, 1.031, 8.808], [4.485, 5.707, 8.794], [3.606, 10.211, 9.314], [8.964, 4.182, 8.474], [-4.504, 8.832, 8.807], [9.764, 1.658, 9.469], [3.614, 10.457, 11.421]], "held_atoms": [0, 1, 2, 3, 4, 5, 6, 7, 8, 9, 10, 11, 12, 13, 14, 15, 16, 17, 18, 19, 20, 21, 22, 23, 24, 25, 26, 27, 28, 29, 30, 31, 32, 33, 34], "kicked_atoms": [141], "direction_of_the_kick": [0, 0, 1], "moves_of_over_0.2_Å_by_the_end_of_the_trial_at_6.718_eV": {"O 124": [-0.1, -0.03, 0.4], "H 140": [0.09, 0.1, 0.18], "Cl 141": [0.0, -0.05, 2.76]}}, "notes_on_the_results": {"doubts": ["At 6.718 eV, Cl came clear with no moment, though it has an odd number of electrons when neutral. So it's probably an ion there, and the binding that remains, 1.72 eV (26% of the kick), includes the cost of making it neutral. As an ion, it may leave after a weaker kick."]}, "run_times": ["r²SCAN relaxation in VASP (142 atoms): 467 s on 32 vCPUs (Intel Xeon).", "single point in VASP (r²SCAN), 7 runs (141 to 142 atoms): 170 to 1,145 s each on 32 vCPUs (AMD EPYC).", "single points of a free atom or molecule in VASP, in several spin states (r²SCAN) (1 atoms): 31 s on 16 vCPUs (AMD EPYC).", "a leg of a r²SCAN trajectory in VASP, 4 runs (142 atoms): 1,058 to 4,638 s each on 32 vCPUs (AMD EPYC, Intel Xeon).", "single points in VASP (r²SCAN, r²SCAN+rVV10, PBEsol, RPBE), 2 runs (141 to 142 atoms): 182 to 226 s each on 32 vCPUs (AMD EPYC).", "single points of a free atom or molecule in VASP, in several spin states (r²SCAN, r²SCAN+rVV10, PBEsol, RPBE) (1 atoms): 41 s on 16 vCPUs (AMD EPYC).", "r²SCAN single point in VASP, with Bader's charges by critic2 (142 atoms): 182 s on 32 vCPUs (AMD EPYC).", "single points in VASP (r²SCAN, HSE06), 2 runs (141 to 142 atoms): 509 to 1,143 s each on 32 vCPUs (AMD EPYC).", "single points of a free atom or molecule in VASP, in several spin states (r²SCAN, HSE06) (1 atoms): 42 s on 16 vCPUs (Intel Xeon)."]}